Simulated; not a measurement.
{"formula": "Ag2ScSn3Se6", "space_group": "C2/m", "property": "orbital make-up of the electronic states", "method": {"name": "r²SCAN, with Löwdin's projections of the states", "program": "our DFT code", "known_error": "In our tests on 61 crystals, our DFT code and VASP agreed within 0.05 eV on a centre and 1 point on a share nine times in ten, but another choice of orbitals often changes a share by 10 to 60% of itself, and typically moves a centre by 0.1 eV, or by 0.3 for an early metal's d and 0.7 for a metal's p."}, "notes": ["Our DFT code projects the states on free atoms' orbitals, made orthogonal by Löwdin's method, and our own script averages over energy, so counts and shares are approximate.", "A shell's centre is the mean energy of the middle 80% of its filled states, over all its element's atoms, and its marks are the means around their 10% and 90% points. Its count includes its share of the bonds, so a formally empty shell has one too.", "Energies are from the Fermi level, and states are counted down to −12 eV, or −17 for Sc 3d, Sn 5s, Sn 5p and Se 4p. A shell may have gaps between its marks, so its centre is a mean and needn't be a level. Weight in a distant band can pull a mark far out, and the centre too.", "Densities of states are of both spins, and are converged to about 5%, except beside narrow peaks and in dips. Those at the Fermi level are averaged over about 0.1 eV, so beside a steep edge they take in its tail.", "The rest of the states lies in shells that aren't named, such as most elements' outer s, or in no orbital, as between the atoms. Most metals' empty p shells aren't projected on, so their neighbours' counts and shares take in part of that weight.", "The d shell of Sc is wide enough to take in part of the neighbours' states, so its weight in the filled states and at the Fermi level can be too high.", "These states are calculated without spin–orbit coupling, which would split Se 4p and Sn 5p."], "structure": {"cell": {"a": 7.079, "b": 12.348, "c": 7.068, "beta": 109.41}, "sites": [["Ag", "4g", 0, 0.3268, 0], ["Sc", "2a", 0, 0, 0], ["Sn", "2d", 0, 0.5, 0.5], ["Sn", "4h", 0, 0.1611, 0.5], ["Se", "4i", 0.2395, 0, 0.7574], ["Se", "8j", 0.2393, 0.156, 0.2289]], "relaxed_in": "r²SCAN", "starting_structure": "a calculated one from the Alexandria database"}, "values": {"filled_shells": {"Ag 4d": {"electrons_per_atom": 9.9, "centre_eV": -3.79, "lower_mark_eV": -4.6, "upper_mark_eV": -2.4}, "Sc 3d": {"electrons_per_atom": 1.6, "centre_eV": null, "lower_mark_eV": null, "upper_mark_eV": -0.5}, "Sn 5s": {"electrons_per_atom": 1.8, "centre_eV": -5.98, "lower_mark_eV": -9.0, "upper_mark_eV": -0.7}, "Sn 5p": {"electrons_per_atom": 1.7, "centre_eV": null, "lower_mark_eV": null, "upper_mark_eV": -1.5}, "Se 4p": {"electrons_per_atom": 4.7, "centre_eV": -3.11, "lower_mark_eV": -5.8, "upper_mark_eV": -1.1}}, "states_at_the_fermi_level_per_eV_per_atom": 0.22, "mean_states_per_eV_per_atom_in_ranges_from_the_fermi_level": {"−1.5 to 0 eV": 0.42, "−0.3 to 0 eV": 0.33, "0 to 0.3 eV": 0.18, "0 to 1.5 eV": 0.092}, "shares_at_the_fermi_level_percent": {"Se 4p": 54, "Sn 5s": 21, "Sn 5p": 7, "Ag 4d": 7, "Sc 3d": 6, "the rest": 5}, "states_at_the_fermi_level_per_eV_per_atom_of_its_element": {"Ag 4d": 0.088, "Sc 3d": 0.17, "Sn 5s": 0.18, "Sn 5p": 0.06, "Se 4p": 0.24}}, "ground_state": {"method": "r²SCAN", "program": "our DFT code", "energy_above_hull_meV_per_atom": 55, "magnetic_order": "none"}, "notes_on_the_results": {"notes": ["Part of Sc 3d lies far down, among the s bands, which pull its lower mark down to −9.2 eV, and can pull its centre too, which comes out at −2.89 eV, so neither is given as a value.", "Part of Sn 5p lies far down, among the s bands, which pull its lower mark down to −13.3 eV, and can pull its centre too, which comes out at −4.74 eV, so neither is given as a value.", "Within 1.5 eV of the Fermi level the density of states, per eV and atom and averaged over about 0.1 eV, is highest (0.63) at −1.25 eV. Unaveraged, it is under 0.002, as in a gap or a very light band, from about +0.73 to +1.13 eV."]}, "run_times": {"this_property": ["Our DFT code, r²SCAN single point with density of states (12 atoms, 6×6×6 k-mesh, 1,210-point k-mesh for the density of states): 51 s on 16 vCPUs (AMD EPYC)."]}}